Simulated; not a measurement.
{"film": "borophosphosilicate glass with three B and two P to 14 Si", "gas": "HF", "method": "Plane-wave PAW DFT in VASP 6.6.1, at Γ, in fixed periodic cells with one neutral molecule or atom of the gas. The learned potential PET-MAD-S 1.6, with D3, proposed the sites and paths, and chose the optimiser's steps. Any structure here was then relaxed on r²SCAN+rVV10's own forces, with a cutoff of 400 eV and VASP's standard PAW datasets for most non-metals. Those settings also gave the vibrations, and leave multiple bonds such as N₂'s about 1% too long. Energies are single points at those structures, with more accurate datasets and a cutoff of 600 eV, in r²SCAN+rVV10, rev-vdW-DF2, PBE0-D3(BJ) and r²SCAN. The last lacks long-range dispersion, and any of them may prefer another site or path than the first's. Spin is assumed to be absent. Energies have no zero-point or thermal term, unless they say so.", "cells": "The film is modelled by 5 periodic cells, with no surface, which were chosen from 12 for a low energy and a wide gap. Each was built from chosen groups, with no dangling bond, by Wooten, Winer and Weaire's bond switching on our own rough springs, at a chosen 2.18 g/cm³, so its chemistry is assumed, and a deposited film has more defects. The learned potential PET-MAD-S 1.6 then relaxed each, with or without a brief anneal, and kept whichever of 40 or more local disturbances lowered it, and r²SCAN+rVV10 relaxed it to zero stress. This case tried 5 of them, with their atoms relaxed again in VASP.", "check_against_measurements": "This case has no verdict of its own. r²SCAN+rVV10's medians, with zero-point energy, were compared with measurements by marks that were set beforehand. Plain, melt-quenched amorphous SiO₂ passes, against silica glass. For He, Ne, H₂, O₂, Ar and N₂ the barriers to diffusion are off by 0.11 eV (14%) on average, and the permeabilities, at 200 to 1,000 °C, by a factor of 5. With Kr too, the permeabilities' activation energies are off by 0.16 eV (19%). Ar's barriers are too high, and O₂'s and N₂'s too low. SiO₂ of ordinary density that was built by bond switching is too open: its permeabilities are about 30 times too high, and their activation energies just miss their mark of 25%. A looser set of four barriers to diffusion, whose real films may differ from these cells, is off by 44%, and misses its mark of 35%. He's in amorphous ZrSiO₄ is within 1%, and water's is too low by under 10% in SiO₂ and by about a quarter in porous SiCOH, but H₂'s in hydrogenated carbon is six times too high. Against membranes that probably have pores or defects, with no mark, the activation energies of He and H₂ in SiC:H are six to eight times too high, and in the most methylated SiCOH, He's is about 20% too high and CO₂'s a third of the measured one. So a deposited film may pass a gas far more easily than these cells do.", "known_errors": "These are of the barrier to permeation in r²SCAN+rVV10, with percentages of the values' mean size. A case's cells scatter by 0.42 eV (37%) on average, as a standard deviation, so a median of five is itself rough. In cells of 22 films, nearly all of light elements, eight k-points or single points in a second code (our DFT code) each moved it by under 0.01 eV (under 1%) on average. Relaxing at the final settings moved it by 0.02 eV (1%), mostly through one cell that fell by a fifth. In the learned potential, eight copies of the cell with one molecule lowered it by 0.04 eV (3%) on average, and by up to 0.12 eV, in the 20 that converged. A harder search from another seed gave the same value, to 0.03 eV, in 24 of 28 cells, a lower one in two, a higher one in one, and no path in one. ", "film_alone": {"atoms_in_a_cell": {"Si": 28, "B": 6, "P": 4, "O": 75}, "density_g_per_cm3": 2.26, "median_gap_at_Γ_eV": {"r²SCAN+rVV10": 5.76, "rev-vdW-DF2": 5.02, "PBE0-D3(BJ)": 7.77, "r²SCAN": 5.89}}, "definitions": "A cell's path is the lowest that was found on which the gas can go on without end, in any one direction, through the periodic film. A window is a narrow place between two voids, and a top is a maximum of the energy along a path. The barrier to permeation is the highest top's energy minus the free gas's, and is negative where the whole path lies below that. The barrier to diffusion is that top's energy minus the cell's lowest site's, for a gas that has come to equilibrium among the sites. The gas has to stay whole, with no new covalent bond, though it may bind to a metal's ion, and H₂O, NH₃, HF and H₂ to any cation. Nothing here includes pinholes, cracks, grain boundaries, pores wider than a cell or transport after a reaction, any of which can carry far more in a real film. The potential searched the windows, dropping any hop in which the gas reacts, and it alone shows that a path joins up. DFT converged those of its tops that could be the highest, and their rivals, and then relaxed to both sides of the highest. A ring is a loop of the film's bonds at that top. The gas is followed in straight lines from the top to the minima on both sides, and may cross the smallest ring well before or after the top, which counts only if that ring is still whole. A larger ring is also named if one was found around the gas at the top. A top's lowest vibration is taken for the one along the path, and is left out. The gas's vibrations are harmonic, with the film held. One whose force constant is negative or under 0.05 eV/Å² is listed as soft, and is raised to that wherever it's used. The film's strain energy is that of its atoms as they stand, with the gas taken away, minus the relaxed film's. Two of the film's atoms count as bonded up to 0.33 Å beyond their covalent radii's sum, but not a metal to a metal, Si or Ge, nor two cations that only share an edge. A bond is listed as broken or made only if their distance also changes by more than 0.5 Å.", "cells_with_a_value": 5, "doubts": ["Some of these results are doubtful; see the notes after them."], "median_barrier_to_permeation_eV": {"r²SCAN+rVV10": -0.16, "rev-vdW-DF2": -0.02, "PBE0-D3(BJ)": 0.01, "r²SCAN": -0.01}, "methods_with_dispersion_agree_on_that": {"on_the_sign": false, "spread_eV": 0.17, "as_a_percent_of_r²SCAN+rVV10's": 106}, "median_barrier_to_diffusion_eV": {"r²SCAN+rVV10": 0.69, "rev-vdW-DF2": 0.73, "PBE0-D3(BJ)": 0.7, "r²SCAN": 0.7}, "r²SCAN+rVV10's_medians_with_the_gas's_zero-point_energy_eV": {"permeation": -0.08, "diffusion": 0.7}, "rough_permeability": {"about": "By transition-state theory at each cell's highest top alone: (kT/h) × (q_top/q_gas) × exp(−E/kT) × L²/(3V) ÷ RT. E is the barrier to permeation with no zero-point energy, L the path's repeat and V the cell's volume. q_top is the partition function of the gas's vibrations there, less the lowest, and q_gas the free ideal gas's in a unit volume, both from the bottoms of their wells. Every method takes r²SCAN+rVV10's vibrations. For a dilute gas, the flux through a film is this times the difference in pressure, divided by the thickness. It leaves out other paths and tops, tunnelling, the film's own motion and any change in the film on heating. It's therefore uncertain by a power of ten at best, and by many where the barrier is high, the film is cold or the cells differ. At 25 °C the median cell's lowest site would be half full at about 1e1 Pa, above which the gas isn't dilute and this may not hold.", "median_log10_of_mol_per_m_s_Pa": {"25 °C": {"r²SCAN+rVV10": -13.3, "rev-vdW-DF2": -15.4, "PBE0-D3(BJ)": -16.3, "r²SCAN": -16.0}, "200 °C": {"r²SCAN+rVV10": -14.0, "rev-vdW-DF2": -15.3, "PBE0-D3(BJ)": -15.8, "r²SCAN": -15.7}, "400 °C": {"r²SCAN+rVV10": -14.3, "rev-vdW-DF2": -15.2, "PBE0-D3(BJ)": -15.6, "r²SCAN": -15.5}, "900 °C": {"r²SCAN+rVV10": -14.5, "rev-vdW-DF2": -15.0, "PBE0-D3(BJ)": -15.3, "r²SCAN": -15.2}}, "r²SCAN+rVV10's_in_each_cell": {"25 °C": [-11.6, -18.9, -20.1, -13.3, -12.3], "200 °C": [-12.4, -17.6, -18.3, -14.0, -13.2], "400 °C": [-12.7, -16.9, -17.4, -14.3, -13.7], "900 °C": [-12.9, -16.2, -16.4, -14.5, -14.0]}}, "by_cell": {"cell 1": {"search": "The potential tried 73 windows and relaxed 55 hops among 64 sites, in 32,703 force calls. The path repeats after 11.8 Å. DFT was run at 9 of its 19 tops, and at 4 of rival paths.", "highest_top": {"energy_above_the_free_gas_eV": {"r²SCAN+rVV10": -0.17, "rev-vdW-DF2": -0.02, "PBE0-D3(BJ)": 0.0, "r²SCAN": -0.01}, "r²SCAN+rVV10": {"it_is": "a converged saddle", "zero-point_energy_above_the_free_gas's_eV": 0.04, "gas's_wavenumbers_per_cm": [70, 120, 180, 380, 3980], "gas's_bonds_Å": [0.935], "nearest_contacts_Å": "H···O 2.35, H···O 2.42, F···O 2.80, H···O 2.82, F···O 2.89, H···Si 2.89", "gas's_Bader_charge": -0.02, "from_its_centre_to_the_untouched_film's_nearest_atom_Å": 2.22, "film's_largest_move_Å": "O 0.65", "film's_strain_energy_eV": 0.13, "film's_bonds_changed": "none", "gas's_atoms_from_its_centre_Å": "F 0.00 -0.02 0.04; H 0.02 0.41 -0.79", "film's_atoms_within_4_Å_of_that_centre": "O -1.91 1.86 -0.57; O 1.78 -0.36 -2.14; O 2.53 -1.20 0.26; O -0.90 1.99 1.91; O 1.29 -0.75 2.61; Si -2.22 1.77 1.01; O -0.57 -3.00 0.26; Si 2.92 -0.25 -0.95; O -1.07 -1.21 2.64; B 0.04 -0.56 3.11; O -2.84 0.33 1.45; O -2.75 -0.27 -1.77; O 3.04 1.26 -0.40; Si 2.31 -1.68 1.78; Si -2.46 1.31 -1.98; O -1.27 1.47 -3.06; O -2.99 -2.15 -0.37; B -3.52 -1.06 -0.97; Si -2.61 -0.68 2.70; B -0.11 2.96 2.44; O 1.72 -3.18 1.63; Si -2.01 -3.40 -0.37; Si 0.75 -3.87 0.55; P 1.81 0.36 -3.55"}}, "barrier_to_diffusion_eV": {"r²SCAN+rVV10": 0.54, "rev-vdW-DF2": 0.51, "PBE0-D3(BJ)": 0.55, "r²SCAN": 0.54}, "the_step_across_that_top_in_r²SCAN+rVV10": {"gas's_move_Å": 0.8, "film's_largest_move_Å": 0.3, "top_above_the_minima_on_its_two_sides,_at_the_relaxations'_settings_eV": [0.07, 0.11]}}, "cell 2": {"search": "The potential tried 74 windows and relaxed 52 hops among 79 sites, in 40,975 force calls. The path repeats after 11.8 Å. DFT was run at 1 of its 9 tops, and at 8 of rival paths.", "highest_top": {"energy_above_the_free_gas_eV": {"r²SCAN+rVV10": 0.15, "rev-vdW-DF2": 0.35, "PBE0-D3(BJ)": 0.31, "r²SCAN": 0.31}, "r²SCAN+rVV10": {"it_is": "a converged saddle", "zero-point_energy_above_the_free_gas's_eV": 0.09, "gas's_wavenumbers_per_cm": [260, 320, 720, 1040, 3240], "gas's_bonds_Å": [0.965], "nearest_contacts_Å": "H···O 1.49, H···O 2.38, H···Si 2.46, F···O 2.47, F···B 2.52, F···O 2.55", "gas's_Bader_charge": -0.05, "from_its_centre_to_the_untouched_film's_nearest_atom_Å": 2.28, "film's_largest_move_Å": "O 0.38", "film's_strain_energy_eV": 0.36, "film's_bonds_changed": "none", "gas's_atoms_from_its_centre_Å": "F -0.01 0.03 0.03; H 0.23 -0.60 -0.65", "film's_atoms_within_4_Å_of_that_centre": "O 1.02 -1.57 -1.46; O -2.12 0.75 1.10; B 2.05 -0.12 1.48; O -1.98 -1.48 -0.56; O 1.46 1.05 1.85; Si -2.33 -0.87 0.88; O 2.61 -0.35 0.25; O 0.89 2.74 -0.12; O -1.47 -1.66 2.01; Si 2.59 -1.07 -1.19; O -1.26 -0.29 -2.82; O -2.30 1.96 -1.15; Si -1.84 -1.63 -2.15; Si 1.48 2.58 1.38; P -2.64 1.97 0.26; O 2.13 -1.06 2.48; B 0.60 -2.65 -2.24; O -0.74 -2.79 -2.48; O 3.00 -0.08 -2.38; O 1.77 2.23 -2.64; Si 1.55 3.33 -1.47"}}, "barrier_to_diffusion_eV": {"r²SCAN+rVV10": 0.92, "rev-vdW-DF2": 0.92, "PBE0-D3(BJ)": 0.91, "r²SCAN": 0.92}, "the_step_across_that_top_in_r²SCAN+rVV10": {"gas's_move_Å": 4.3, "film's_largest_move_Å": 0.3, "smallest_ring_found_that_the_gas_passes_through": "Si₅B₂O₇", "larger_ring_found_around_the_gas_at_the_top": "Si₈B₂O₁₀", "top_above_the_minima_on_its_two_sides,_at_the_relaxations'_settings_eV": [0.57, 0.4]}}, "cell 3": {"search": "The potential tried 72 windows and relaxed 61 hops among 65 sites, in 37,016 force calls. The path repeats after 11.7 Å. DFT was run at 4 of its 9 tops, and at 6 of rival paths.", "highest_top": {"energy_above_the_free_gas_eV": {"r²SCAN+rVV10": 0.23, "rev-vdW-DF2": 0.43, "PBE0-D3(BJ)": 0.4, "r²SCAN": 0.39}, "r²SCAN+rVV10": {"it_is": "a converged saddle", "zero-point_energy_above_the_free_gas's_eV": 0.08, "gas's_wavenumbers_per_cm": [270, 330, 590, 850, 3420], "gas's_bonds_Å": [0.958], "nearest_contacts_Å": "H···O 1.60, H···B 2.18, F···O 2.42, H···O 2.44, F···O 2.57, F···Si 2.59", "gas's_Bader_charge": -0.05, "from_its_centre_to_the_untouched_film's_nearest_atom_Å": 1.99, "film's_largest_move_Å": "O 0.56", "film's_strain_energy_eV": 0.42, "film's_bonds_changed": "none", "gas's_atoms_from_its_centre_Å": "F 0.00 0.03 -0.04; H -0.07 -0.62 0.66", "film's_atoms_within_4_Å_of_that_centre": "O 2.35 0.37 0.44; O -0.94 -1.37 1.77; O -2.41 -0.81 0.01; O -1.31 0.60 -2.17; Si 2.30 0.46 -1.16; O 1.24 1.50 -1.78; B -2.13 -0.79 1.34; Si -2.54 0.35 -1.12; O 2.06 -0.99 -1.79; Si -0.23 1.81 -2.37; O -2.67 1.74 -0.25; O -0.22 2.23 2.40; O 0.97 -3.12 -0.69; Si 1.29 -2.36 -2.10; O -0.81 3.10 -1.55; O 1.45 -1.73 2.74; Si -0.07 -2.26 2.83; Si 3.10 0.72 1.80; O -0.02 -2.13 -3.01; O -2.93 -0.22 2.26; Si -2.00 3.20 -0.46; O 2.09 1.23 2.96"}}, "barrier_to_diffusion_eV": {"r²SCAN+rVV10": 0.79, "rev-vdW-DF2": 0.77, "PBE0-D3(BJ)": 0.79, "r²SCAN": 0.79}, "the_step_across_that_top_in_r²SCAN+rVV10": {"gas's_move_Å": 2.2, "film's_largest_move_Å": 0.6, "smallest_ring_found_that_the_gas_passes_through": "Si₆BO₇", "top_above_the_minima_on_its_two_sides,_at_the_relaxations'_settings_eV": [0.26, 0.18]}}, "cell 4": {"search": "The potential tried 71 windows and relaxed 28 hops among 68 sites, in 19,909 force calls. The path repeats after 12.0 Å. DFT was run at 5 of its 8 tops, and at 0 of rival paths.", "highest_top": {"energy_above_the_free_gas_eV": {"r²SCAN+rVV10": -0.16, "rev-vdW-DF2": -0.04, "PBE0-D3(BJ)": 0.01, "r²SCAN": -0.01}, "r²SCAN+rVV10": {"it_is": "a converged saddle", "zero-point_energy_above_the_free_gas's_eV": 0.08, "gas's_wavenumbers_per_cm": [200, 260, 620, 790, 3530], "gas's_bonds_Å": [0.953], "nearest_contacts_Å": "H···O 1.66, F···B 2.37, H···O 2.41, H···P 2.59, H···O 2.60, F···O 2.62", "gas's_Bader_charge": -0.04, "from_its_centre_to_the_untouched_film's_nearest_atom_Å": 2.23, "film's_largest_move_Å": "O 0.41", "film's_strain_energy_eV": 0.26, "film's_bonds_changed": "none", "gas's_atoms_from_its_centre_Å": "F -0.04 -0.01 0.01; H 0.85 0.28 -0.16", "film's_atoms_within_4_Å_of_that_centre": "B -0.85 0.05 2.24; O 2.35 0.62 -0.76; O -0.29 1.32 2.24; O 1.09 -0.89 -2.25; O -2.11 -0.14 1.72; O -1.54 -1.31 -1.96; Si -0.40 -0.61 -2.86; O -0.19 -0.97 2.87; O -0.62 1.00 -2.93; O 2.18 1.86 1.41; P 2.54 -0.34 -2.02; Si -3.07 0.77 0.79; O -3.29 0.15 -0.68; O -2.41 2.23 0.74; Si 1.12 1.99 2.61; Si 3.20 1.70 0.19; Si -3.14 -1.00 -1.79"}}, "barrier_to_diffusion_eV": {"r²SCAN+rVV10": 0.54, "rev-vdW-DF2": 0.57, "PBE0-D3(BJ)": 0.65, "r²SCAN": 0.58}, "the_step_across_that_top_in_r²SCAN+rVV10": {"gas's_move_Å": 3.9, "film's_largest_move_Å": 0.3, "smallest_ring_found_that_the_gas_passes_through": "Si₅BPO₇", "top_above_the_minima_on_its_two_sides,_at_the_relaxations'_settings_eV": [0.03, 0.16]}}, "cell 5": {"search": "The potential tried 72 windows and relaxed 31 hops among 60 sites, in 19,367 force calls. The path repeats after 16.9 Å. DFT was run at 9 of its 13 tops, and at 6 of rival paths.", "highest_top": {"energy_above_the_free_gas_eV": {"r²SCAN+rVV10": -0.21, "rev-vdW-DF2": -0.05, "PBE0-D3(BJ)": -0.08, "r²SCAN": -0.06}, "r²SCAN+rVV10": {"it_is": "a converged saddle", "zero-point_energy_above_the_free_gas's_eV": 0.08, "gas's_wavenumbers_per_cm": [190, 250, 730, 850, 3380], "gas's_bonds_Å": [0.96], "nearest_contacts_Å": "H···O 1.65, H···P 2.36, F···O 2.54, H···O 2.64, F···O 2.70, F···O 2.75", "gas's_Bader_charge": -0.04, "from_its_centre_to_the_untouched_film's_nearest_atom_Å": 2.33, "film's_largest_move_Å": "O 0.26", "film's_strain_energy_eV": 0.21, "film's_bonds_changed": "none", "gas's_atoms_from_its_centre_Å": "F -0.01 -0.04 -0.01; H 0.28 0.84 0.21", "film's_atoms_within_4_Å_of_that_centre": "O 0.45 2.44 -0.17; O 1.15 -0.75 2.14; O -1.46 -1.66 1.60; O 0.69 1.24 -2.37; O -1.86 -0.38 -2.02; P 0.00 2.38 -1.56; Si 0.04 -1.93 2.16; O -1.57 2.15 -1.71; P -2.54 0.89 -2.01; O 0.67 -3.13 1.27; Si 2.75 -0.86 2.37; Si 0.44 0.45 -3.79; O 0.26 -1.13 -3.71; O 3.59 -1.25 1.05; O -3.68 1.08 -0.99; Si -2.94 -2.25 1.42"}}, "barrier_to_diffusion_eV": {"r²SCAN+rVV10": 0.69, "rev-vdW-DF2": 0.73, "PBE0-D3(BJ)": 0.7, "r²SCAN": 0.7}, "the_step_across_that_top_in_r²SCAN+rVV10": {"gas's_move_Å": 5.1, "film's_largest_move_Å": 0.6, "smallest_ring_found_that_the_gas_passes_through": "Si₇BP₂O₁₀", "larger_ring_found_around_the_gas_at_the_top": "Si₇BP₃O₁₁", "top_above_the_minima_on_its_two_sides,_at_the_relaxations'_settings_eV": [0.62, 0.32]}}}, "notes_on_the_results": {"doubts": ["The gas broke up or bonded to the film in 43 of the learned potential's 1158 relaxations to a site. Those runs are left out. Many starts force it into tight places, so that share isn't a likelihood. Such a reaction could hold it more tightly, or carry it through in another form. A path also has to go round any hop in which it reacts, which can make the barrier far higher."]}, "run_times": ["r²SCAN+rVV10 relaxation and vibrations of the free gas, in VASP (2 atoms): 341 s on 16 vCPUs (Intel Xeon).", "single points in r²SCAN+rVV10, then rev-vdW-DF2, then r²SCAN, then PBE0-D3(BJ), in VASP, 16 runs (2 to 115 atoms): 238 to 2,018 s each on 16 vCPUs (AMD EPYC, Intel Xeon).", "r²SCAN+rVV10 relaxation of the film alone, in VASP, 10 runs (113 atoms): 315 to 3,362 s each on 16 vCPUs (AMD EPYC, Intel Xeon).", "the search for sites and paths with the learned potential PET-MAD-S 1.6, 5 runs (115 atoms): 3,210 to 6,831 s each on 16 vCPUs (AMD EPYC).", "r²SCAN+rVV10 relaxation of the gas at a site, in VASP, 20 runs (115 atoms): 179 to 627 s each on 16 vCPUs (AMD EPYC, Intel Xeon).", "r²SCAN+rVV10 search for the saddle at a top, in VASP, 52 runs (115 atoms): 332 to 1,875 s each on 16 vCPUs (AMD EPYC, Intel Xeon).", "r²SCAN+rVV10 relaxations from both sides of the highest top, in VASP, 5 runs (115 atoms): 1,092 to 2,501 s each on 16 vCPUs (AMD EPYC, Intel Xeon).", "single points in r²SCAN+rVV10, in VASP, 10 runs (113 atoms): 190 to 387 s each on 16 vCPUs (AMD EPYC, Intel Xeon).", "r²SCAN+rVV10 vibrations of the gas in the held film, in VASP, 10 runs (115 atoms): 580 to 1,133 s each on 16 vCPUs (AMD EPYC, Intel Xeon)."]}